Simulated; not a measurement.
{"material": "amorphous Ge₁₀Se₉₀", "family": "selector and phase-change alloys", "design": {"base": "Se", "second": "Ge", "second_percent": 10, "third": null, "third_percent": 0, "fourth": null, "fourth_percent": 0}, "nominal_atomic_percent": {"Ge": 10.0, "Se": 90.0}, "method": "One cell of this glass, which learned potentials quenched from the melt and DFT then relaxed. One cell's values scatter about the glass's. The melts were cooled under a load, which was chosen to bring six trial glasses near their measured densities. So fast a quench leaves more disorder than a real glass has, and the composition may really crystallise or unmix. VASP then calculated the cells in r²SCAN+rVV10 at one k-point, without spin. A cell counts as relaxed if no force is over 0.15 eV/Å. A learned potential proposes how the ions follow a strain or a field, and directions in which it slides are pinned. That can leave one cell's modulus a fifth too high. The moduli are Voigt's averages, an upper bound. Neighbours are counted within 0.4 Å of the sum of their covalent radii but not across four-membered rings, and their means are over the atoms. The mean bond length averages each kind of bond's median. The formation energy is from the elements' crystals and molecules, whose runs had their own cutoff and k-meshes, with no correction. The electrons' responses are plain r²SCAN's. The spectrum is of independent electrons on a finer mesh, with the empty bands raised by HSE06's shift. Tauc's line is fitted where α is 100,000 to 400,000 per cm. The index is at 1550 nm, from that spectrum alone. The index leaves out the defects' absorption, below the Tauc gap or under 0.25 eV in r²SCAN. A nearly gapless cell's index can be a fifth from the others'.", "check_against_measurements": {"summary": "Against measurements on chalcogenide films and glasses, this method's mean error, and its root-mean-square error in a change, were: density 3% low and 4% (32 cases, and 1 with no value); Young's modulus 14% low and 20% (32 cases); index 7% high and 11% (18 cases); dielectric constant κ 4% high and 24% (8 cases, and 2 with no value); Tauc gap 22% low and 29% (27 cases). Over amorphous materials of all sorts, they were 1% high and 2% for 50 bond lengths, and 1% high and 13% for 53 coordination numbers. Between like materials the Tauc gap did no better than predicting no change. There were too few cases to judge dielectric constant κ. No formation energy or thermal conductivity was compared.", "properties": {"density": {"bar": "met", "least_change_taken_as_resolved": "10%"}, "Young's modulus": {"bar": "missed, with an error in a change of 20%, against a bar of 13% and 44% for predicting no change", "least_change_taken_as_resolved": "22%"}, "refractive index": {"bar": "missed, with an error in a change of 11%, against a bar of 3.5% and 22% for predicting no change", "least_change_taken_as_resolved": "13%"}, "mean bond length": {"bar": "missed, with an error in a change of 2.7% among films, against a bar of 2% and 22% for predicting no change", "least_change_taken_as_resolved": "4%"}, "mean coordination number": {"bar": "missed, with an error in a change of 13% (15% among films), against a bar of 10% and 69% for predicting no change", "least_change_taken_as_resolved": "17%"}}, "failed": {"Tauc gap, between like materials": "an error in a change of 29%, against a bar of 9% and 24% for predicting no change"}}, "atoms_in_the_cell": {"Ge": 10, "Se": 90}, "density_g_per_cm3": 4.224, "youngs_modulus_gpa": 13.534, "mean_coordination": 2.2, "mean_bond_length_angstrom": 2.372, "formation_energy_ev_per_atom": -0.004, "bulk_modulus_gpa": 9.691, "shear_modulus_gpa": 5.34, "failures": [], "structure_from_the_learned_potential": {"cubic_cell_side_angstrom": 14.532, "positions_angstrom": {"Ge": [[7.234, 6.905, 1.502], [10.94, 13.401, 11.162], [10.0, 5.955, 14.152], [6.243, 4.937, 6.519], [3.885, 8.292, 9.799], [6.534, 5.884, 9.415], [8.034, 12.952, 12.889], [11.051, 7.023, 7.507], [0.351, 5.15, 14.108], [3.72, 7.11, 1.505]], "Se": [[13.016, 13.676, 7.086], [1.935, 10.221, 0.808], [13.499, 10.959, 11.971], [7.31, 14.523, 11.269], [2.14, 5.651, 2.561], [0.136, 6.387, 1.606], [14.005, 2.984, 6.137], [6.38, 11.981, 3.642], [14.146, 9.619, 0.73], [12.964, 11.34, 14.283], [5.501, 3.928, 8.535], [12.862, 1.271, 9.528], [4.91, 11.652, 14.124], [11.682, 7.607, 3.955], [14.362, 2.85, 2.369], [3.259, 8.107, 6.165], [5.303, 6.952, 11.144], [6.024, 1.036, 5.225], [5.702, 2.842, 2.015], [4.687, 8.742, 2.988], [3.308, 13.733, 4.732], [9.587, 12.673, 6.196], [2.602, 7.064, 8.191], [8.321, 3.158, 13.321], [8.003, 1.781, 6.277], [7.875, 8.724, 0.107], [9.042, 5.416, 1.743], [10.58, 0.857, 9.894], [12.299, 3.959, 2.656], [6.609, 7.579, 3.698], [11.329, 12.432, 2.747], [5.398, 5.758, 0.536], [3.429, 0.504, 0.546], [1.422, 0.862, 7.78], [4.497, 5.03, 4.837], [8.182, 10.843, 11.822], [11.991, 7.289, 14.38], [6.849, 7.094, 7.378], [6.823, 12.713, 0.387], [13.41, 7.835, 9.679], [6.604, 10.664, 5.593], [8.341, 7.169, 12.895], [3.68, 0.811, 8.142], [12.186, 4.381, 5.829], [10.253, 13.589, 13.42], [0.75, 13.274, 6.785], [10.353, 1.269, 1.456], [0.433, 12.73, 2.565], [14.461, 4.453, 10.24], [10.57, 3.875, 13.168], [5.292, 1.963, 14.466], [5.321, 9.901, 8.798], [13.556, 2.622, 11.35], [3.787, 0.186, 10.457], [6.547, 0.798, 2.986], [8.625, 5.254, 10.361], [13.862, 11.394, 4.269], [7.769, 3.134, 11.041], [13.172, 8.102, 7.348], [11.315, 4.725, 8.034], [2.189, 3.835, 9.906], [10.855, 2.366, 3.536], [9.859, 10.752, 3.478], [10.391, 8.75, 2.369], [1.683, 10.675, 9.335], [2.88, 8.395, 14.205], [0.063, 2.801, 0.041], [2.174, 10.108, 5.873], [11.031, 10.842, 6.608], [2.466, 5.536, 13.047], [2.886, 3.424, 12.118], [4.131, 12.131, 3.157], [0.482, 9.398, 4.303], [13.339, 13.166, 11.142], [13.219, 6.143, 12.699], [1.324, 4.358, 6.753], [5.541, 13.212, 10.302], [8.222, 3.994, 5.56], [11.613, 9.232, 10.329], [3.446, 13.453, 13.445], [12.294, 11.794, 8.359], [9.646, 11.637, 10.139], [1.491, 0.056, 3.491], [3.706, 11.607, 8.443], [9.871, 7.149, 5.432], [7.509, 12.17, 7.143], [9.429, 13.878, 2.288], [9.774, 8.043, 9.22], [3.099, 3.302, 5.532], [2.506, 9.6, 11.244]]}}, "structure_relaxed_by_dft": {"cubic_cell_side_angstrom": 14.549, "positions_angstrom": {"Ge": [[7.256, 6.928, 1.528], [11.026, 13.375, 11.182], [9.983, 5.884, 14.178], [6.268, 5.012, 6.493], [3.84, 8.236, 9.836], [6.55, 5.868, 9.432], [8.111, 12.957, 12.912], [11.145, 6.979, 7.428], [0.331, 5.169, 14.08], [3.726, 7.162, 1.525]], "Se": [[12.957, 13.706, 7.183], [1.901, 10.262, 0.971], [13.505, 10.995, 12.098], [7.381, 14.491, 11.248], [2.134, 5.678, 2.528], [0.132, 6.421, 1.565], [14.16, 2.969, 6.07], [6.404, 12.002, 3.667], [14.134, 9.607, 0.781], [12.933, 11.342, 14.401], [5.508, 3.943, 8.472], [12.925, 1.224, 9.55], [4.989, 11.646, 14.235], [11.783, 7.749, 3.945], [14.388, 2.888, 2.319], [3.329, 8.194, 6.139], [5.282, 6.892, 11.165], [5.942, 1.046, 5.165], [5.717, 2.789, 1.963], [4.717, 8.787, 3.003], [3.245, 13.698, 4.747], [9.595, 12.703, 6.235], [2.618, 7.094, 8.118], [8.261, 3.094, 13.389], [7.909, 1.806, 6.22], [7.94, 8.699, 0.092], [9.048, 5.411, 1.783], [10.634, 0.789, 9.858], [12.334, 4.024, 2.627], [6.65, 7.633, 3.719], [11.288, 12.551, 2.832], [5.404, 5.791, 0.57], [3.295, 0.513, 0.445], [1.489, 0.917, 7.82], [4.537, 5.108, 4.81], [8.267, 10.835, 11.89], [11.961, 7.224, 14.375], [6.933, 7.133, 7.443], [6.931, 12.737, 0.412], [13.577, 7.859, 9.521], [6.598, 10.693, 5.637], [8.324, 7.092, 12.919], [3.75, 0.744, 8.184], [12.304, 4.343, 5.798], [10.326, 13.638, 13.438], [0.672, 13.408, 6.772], [10.188, 1.347, 1.467], [0.347, 12.753, 2.579], [14.475, 4.493, 10.1], [10.521, 3.761, 13.247], [5.135, 1.989, 14.425], [5.223, 9.901, 8.858], [13.446, 2.79, 11.293], [3.885, 0.226, 10.521], [6.471, 0.717, 2.927], [8.623, 5.182, 10.39], [13.806, 11.452, 4.333], [7.679, 3.106, 11.098], [13.224, 8.137, 7.194], [11.436, 4.7, 8.011], [2.189, 3.838, 9.889], [10.868, 2.448, 3.499], [9.823, 10.823, 3.487], [10.462, 8.858, 2.367], [1.589, 10.51, 9.287], [2.935, 8.542, 14.288], [0.011, 2.811, 14.537], [2.185, 10.176, 5.899], [11.038, 10.866, 6.585], [2.464, 5.566, 13.065], [2.841, 3.452, 12.123], [4.16, 12.195, 3.133], [0.447, 9.481, 4.373], [13.441, 13.18, 11.22], [13.21, 6.165, 12.657], [1.397, 4.401, 6.747], [5.553, 13.145, 10.434], [8.207, 4.007, 5.496], [11.721, 9.104, 10.266], [3.551, 13.393, 13.444], [12.316, 11.74, 8.382], [9.722, 11.597, 10.18], [1.469, 0.034, 3.484], [3.584, 11.635, 8.686], [10.001, 6.993, 5.325], [7.506, 12.205, 7.183], [9.353, 14.019, 2.494], [9.873, 7.952, 9.192], [3.204, 3.35, 5.589], [2.288, 9.422, 11.233]]}}, "run_times": ["melt and quench on a learned NEP in LAMMPS, and an anneal on PET-MAD-S 1.6, 6 runs (100 atoms): 751 to 1,161 s each on 4 vCPUs (AMD EPYC, Intel Xeon).", "r²SCAN+rVV10 relaxation in VASP, 6 runs (100 atoms): 483 to 1,649 s each on 16 vCPUs (AMD EPYC).", "r²SCAN response to a field in VASP, 3 runs (100 atoms): 2,395 to 3,074 s each on 16 vCPUs (AMD EPYC).", "r²SCAN+rVV10 force constants in VASP, 3 runs (100 atoms): 571 to 719 s each on 16 vCPUs (AMD EPYC, Intel Xeon).", "r²SCAN+rVV10 elastic constants in VASP, 6 runs (100 atoms): 859 to 1,559 s each on 16 vCPUs (AMD EPYC, Intel Xeon).", "HSE06 levels in VASP, 4 runs (100 atoms): 207 to 353 s each on 16 vCPUs (AMD EPYC, Intel Xeon).", "r²SCAN optical spectrum in VASP, 4 runs (100 atoms): 537 to 723 s each on 16 vCPUs (AMD EPYC).", "r²SCAN response to a field in VASP, with no result: 138 s on 16 vCPUs (AMD EPYC)."]}